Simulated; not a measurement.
{"formula": "C8H24Ge4MnN2S10", "space_group": "I-4", "property": "surface energy and band edges", "of": {"face": "(1 0 1)", "terminations": ["S, with MnS (out of MnHS) at 0.69 Å and S at 1.22 Å beneath it as cut", "H (out of MnHS), with H at 0.14 Å, H at 0.37 Å, C at 0.50 Å and H at 1.63 Å beneath it as cut"]}, "method": {"name": "r²SCAN+rVV10 on a slab", "program": "dft"}, "notes": ["The cut isn't flat, but goes round some atoms.", "The cut breaks 1.2 Mn–S (2.42 Å) bonds per nm², for the two new faces together.", "The slab's two sides differ, so its energy and stress are their means, and any pair of numbers is in the order of the terminations.", "The slab is bare and stoichiometric. A learned potential (PET-OMat) chose its cut.", "The remaining notes are on the crystal's structure and ground state.", "Without a U, the gap in r²SCAN+rVV10 of a compound with moments on an open d shell can be several times too narrow.", "r²SCAN+rVV10 can choose the wrong magnetic order, or give one to a crystal that really has none."], "caution": "Some of these results are doubtful; see the notes after them.", "structure": {"cell": {"a": 9.403, "c": 14.201}, "sites": [["N", "2a", 0, 0, 0], ["N", "2c", 0, 0.5, 0.25], ["H", "8g", 0.0386, 0.1485, 0.1053], ["H", "8g", 0.0812, 0.1392, 0.8967], ["H", "8g", 0.0577, 0.3578, 0.1444], ["H", "8g", 0.0561, 0.7148, 0.2342], ["H", "8g", 0.0974, 0.3723, 0.3532], ["H", "8g", 0.0834, 0.7934, 0.016], ["Mn", "2b", 0, 0, 0.5], ["Ge", "8g", 0.0734, 0.3233, 0.6606], ["C", "8g", 0.0345, 0.6237, 0.189], ["C", "8g", 0.0503, 0.8814, 0.0608], ["S", "4f", 0, 0.5, 0.5659], ["S", "8g", 0.1076, 0.7562, 0.7477], ["S", "8g", 0.1679, 0.1555, 0.5778]], "relaxed_in": "r²SCAN+rVV10", "starting_structure": "a calculated one from the Materials Project", "slab": {"atoms": 294, "thickness_A": 23.5, "surface_cell": {"a": 9.4, "b": 17.03, "gamma": 90.0}}}, "values": {"mean_surface_energy_J_per_m2": null, "ionisation_energy_eV": null, "electron_affinity_eV": null}, "ground_state": {"method": "r²SCAN+rVV10", "program": "dft", "energy_above_hull_meV_per_atom": 52, "magnetic_order": "antiferromagnetic"}, "notes_on_the_results": {"notes": ["As cut, the slab seems to have an electric field inside, from a polar cut or from charge that passes between its sides, and it wasn't relaxed. Another termination of this face needn't have one. Such a field tilts a slab's levels, and makes its energy depend on its thickness. So its figures are unreliable, and none is given as a value.", "The remaining notes are on the crystal's structure and ground state.", "The spins lie 9.4 Å or more apart and hardly couple, so they would be paramagnetic at all but the lowest temperatures."], "on_the_method": {"known_error": "None applies, since it gives no value."}}, "run_times": {"this_property": ["The learned potential PET-OMat, first guess at the structure, which DFT may not use (98 atoms): 15 s on 4 vCPUs (Intel Xeon).", "The learned potential PET-OMat, screening and relaxations of candidate slabs, 6 runs: from 11 s (at most 96 atoms) to 19 min (at most 200 atoms, 4 faces) on 16 vCPUs, summing to 54 min.", "r²SCAN+rVV10 single point, 14 runs (spin-polarised): from 15 s (98 atoms, 16 k-points) to 26 min (196 atoms, 36 k-points, cell with vacuum) on 16 vCPUs, summing to 74 min.", "r²SCAN+rVV10 single point, 3 runs (294 atoms, 20 k-points, spin-polarised, cell with vacuum): 16 to 37 min each on 32 vCPUs (Intel Xeon), summing to 71 min.", "r²SCAN+rVV10 relaxation in a fixed cell, 3 runs (196 atoms, spin-polarised, cell with vacuum): from 16 min (4 k-points, 12 steps) to 39 min (9 k-points, 19 steps) on 16 vCPUs (Intel Xeon), summing to 76 min.", "r²SCAN+rVV10 relaxation in a fixed cell (294 atoms, 9 k-points, spin-polarised, cell with vacuum, 10 steps): 26 min on 32 vCPUs (Intel Xeon).", "r²SCAN+rVV10 single point with band energies (294 atoms, 20 k-points, bands at 14 k-points, spin-polarised, cell with vacuum): 30 min on 32 vCPUs (Intel Xeon).", "r²SCAN+rVV10 single point with band energies (98 atoms, 8 k-points, bands at 1 k-point, spin-polarised): 38 s on 16 vCPUs (Intel Xeon).", "HSE06 single point with band energies (98 atoms, 4 k-points, bands at 1 k-point, spin-polarised): 79 s on 32 vCPUs (Intel Xeon).", "HSE06 single point (196 atoms, 4 k-points, spin-polarised, cell with vacuum): 36 min on 16 vCPUs (Intel Xeon).", "Together these used 133 vCPU-hours.", "These runs were for 5 cuts of its faces together."]}}